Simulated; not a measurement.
{"property": "how strain changes a hop's barrier", "host": "wurtzite BeO", "formula": "BeO", "defect": "an interstitial vanadium", "symbol": "V_i", "method": "Plane-wave PAW DFT, in a supercell of 224 sites with one k-point away from Γ, Gaussian smearing of 0.01 eV and no symmetry, at 0 K and without vibrations, dispersion or spin–orbit coupling. The starts are the lowest form and the highest saddle of the lowest path for long-range travel that a search with elastic bands had found in r²SCAN, without strain and with an older build. r²SCAN relaxed the atoms to 0.005 eV/Å without strain, and to 0.01 at each strain of the series. The saddle, to twice those forces, came from a minimum-mode search that tested its curvature and order once but not its ends, and was mostly followed by relaxations across that mode and our own Newton steps along it. HSE06 and PBEsol each moved the atoms again, without strain. Each method has its own lattice and elastic constants, and its cutoff's middle is 570 eV in r²SCAN, 510 eV in HSE06 and 510 eV in PBEsol. Each relaxed cell was searched for lower electronic states, with an open shell's net spin held. A strained one starts from the unstrained structure and magnetic order, so another form may come lower under strain. Dipoles come from the stress less the perfect supercell's, averaged over the defect's own symmetry. Charged formation energies have Kumagai and Oba's correction, with r²SCAN's static permittivity and its slope in the strain. Their dipoles take the band edge's own slope, in place of the program's estimated offset. A barrier is a plain difference of energies.", "known_error": "This kind missed its check against measurements. The main methods missed five measured migration volumes, all small, by 93% of their mean size on average. Only one was in a host with a gap, germanium, where r²SCAN has the right sign but over twice the size. No saddle's anisotropy was checked. A migration volume can depend on the supercell's size, mostly in oxides and Ge. In r²SCAN a larger supercell changed 13 of 77 migration volumes by over 10% and 0.5 Å³, with a median of 19% among those. Ten of them were among the 32 in oxides, and two among the five in Ge.", "definitions": "Strain and stress are positive in tension. The conventional cell's a lies along x and its b in the plane of x and y, and tensors are listed as xx, yy, zz, yz, xz and xy. The elastic dipole is minus the formation energy's slope in the strain, with the atoms' chemical potentials fixed. The relaxation volume is that energy's slope in the pressure, where 1 Å³ is 6.24 meV/GPa. It's the crystal's change of volume at a fixed number of sites. An atom's listed neighbours are only its nearest, and may leave out bonds that are over about a tenth longer. A charged defect's values depend on where its electrons go, and have the Fermi level tied to the valence band's top unless they name the conduction band. Where a strain splits either edge, dipoles and slopes take its mean. The barrier is the saddle's energy over the lowest form's, which needn't lie beside it, and leaves out the defect's formation. The migration dipole is the saddle's less the mean over the lowest form's orientations, and a positive migration volume means that pressure raises the barrier. Under biaxial strain the crystal is a film on the named plane with a free face, and under uniaxial stress a bar along the named direction with free sides, both by linear elasticity. Slopes are for the printed orientation under each equivalent plane or direction. The series takes at each sign the one that lowers the energy most, as if the defect could turn, and does so for the form and the saddle separately, so it gives the easiest copy of this hop, which needn't be enough for long-range travel. The barrier's slopes hold only while a strain splits the lowest form's orientations by less than kT.", "notes": ["This charge needn't be the stable one at a given Fermi level.", "Without strain, one such path runs only within one plane, or any equivalent one, and the search found none as low that spreads further.", "All the methods share a supercell and k-point that needn't have the host's symmetry. Where an unpaired electron has nearly equal orbitals to choose from, that can pick one or turn the dipole."], "host_crystal": {"space_group": "P6_3mc", "a_b_c_Å": {"r²SCAN": [2.691, 2.691, 4.371], "HSE06": [2.684, 2.684, 4.357], "PBEsol": [2.692, 2.692, 4.371]}, "volume_per_atom_Å3": {"r²SCAN": 6.85, "HSE06": 6.8, "PBEsol": 6.86}, "bulk_modulus_GPa": {"r²SCAN": 225, "HSE06": 228, "PBEsol": 217}, "elastic_constants_in_r²SCAN_GPa": {"C11": 462, "C12": 125, "C13": 87, "C33": 501, "C44": 149, "C66": 168}, "band_gap_eV": {"r²SCAN": 8.56, "HSE06": 9.65, "PBEsol": 7.52}, "gap_under_pressure_meV_per_GPa": {"r²SCAN": 49.3, "HSE06": 50.0, "PBEsol": 48.1}}, "lowest_form": {"charge": 2, "net_spin_μB": 3, "structure_in_r²SCAN": {"point_group_within_0.04_Å": "m", "in_words": "One V lies between the sites, with 6 O at 1.95 to 2.08 Å and 6 Be at 2.10 to 2.42 Å. One Be lies between the sites, with 4 O at 1.53 to 1.72 Å and 1 Be at 2.11 Å. A second has the same distances. A site of Be, which in the perfect crystal has 4 neighbours at a mean 1.65 Å, is empty, with 3 O at 1.70 to 1.75 Å and 1 O at 1.91 Å from its middle. A site of Be, which in the perfect crystal has 4 neighbours at a mean 1.65 Å, is empty, with 4 O at 1.70 to 1.91 Å from its middle. The largest moments, in μB, are 2.35 on V.", "nearest_atoms_Å": ["Be -1.46 -0.15 -0.69", "Be 1.46 -0.15 -0.69", "V 0.00 0.50 0.88", "O -2.75 -0.91 -0.39", "O 2.75 -0.91 -0.39", "O -1.33 1.48 -0.38", "O 1.33 1.48 -0.38", "O 0.00 -0.95 -0.49", "O -1.38 -0.10 -2.40", "O 1.38 -0.10 -2.40", "O -1.33 -0.11 2.15", "O 1.33 -0.11 2.15", "O 0.00 2.25 1.89", "Be 0.00 2.47 0.14", "Be -2.86 -0.97 -2.04", "Be 2.86 -0.97 -2.04", "Be 0.00 -0.97 2.65", "Be -1.43 1.46 2.57", "Be 1.43 1.46 2.57"]}, "Bader_charges_and_volumes_in_r²SCAN": "V +1.37 e and 8.1 Å³; Be +1.74 e and 1.3 Å³; Be +1.74 e and 1.3 Å³; the perfect host's Be +1.76 e and 1.4 Å³; the perfect host's O -1.76 e and 12.3 Å³", "elastic_dipole_eV": {"r²SCAN": [17.4, 20.6, 39.4, 0.0, 0.0, 0.0], "HSE06": [17.6, 20.8, 39.4, 0.0, 0.0, 0.0], "PBEsol": [16.5, 19.7, 36.9, -0.1, 0.0, 0.0]}, "relaxation_volume_Å3": {"r²SCAN": 18.4, "HSE06": 18.2, "PBEsol": 17.9}, "relaxation_volume_with_the_Fermi_level_at_the_conduction_band_Å3": {"r²SCAN": 34.2, "HSE06": 34.2, "PBEsol": 33.3}}, "saddle": {"charge": 2, "net_spin_μB": 3, "structure_in_r²SCAN": {"point_group_within_0.04_Å": "1", "in_words": "One V lies between the sites, with 3 O at 1.83 to 1.99 Å, 5 Be at 2.32 to 2.46 Å and 1 O at 2.38 Å. One Be lies between the sites, with 3 O at 1.52 to 1.58 Å and 2 Be at 2.05 to 2.07 Å. A site of Be, which in the perfect crystal has 4 neighbours at a mean 1.65 Å, is empty, with 1 O at 1.70 Å and 3 O at 1.88 to 2.10 Å from its middle. The host's other largest moves are O by 0.46 Å and O by 0.32 Å. The largest moments, in μB, are 2.43 on V.", "nearest_atoms_Å": ["V -0.35 -0.74 0.58", "Be 0.17 1.10 -0.75", "O 1.53 0.50 -0.42", "O -1.28 0.59 -0.55", "O 0.17 2.64 -0.40", "O 0.22 -0.32 2.27", "O 0.17 -2.19 -0.53", "Be 1.68 2.03 0.28", "Be -1.34 2.09 0.25", "Be -1.20 -2.84 0.08", "Be -2.66 -0.38 0.11", "O -1.11 -2.65 1.79", "Be 0.24 -1.99 2.56", "Be -1.18 0.50 2.54"]}, "Bader_charges_and_volumes_in_r²SCAN": "V +1.41 e and 9.1 Å³; Be +1.74 e and 1.3 Å³", "elastic_dipole_eV": {"r²SCAN": [16.6, 18.6, 41.7, 2.3, 4.3, -0.9], "HSE06": [16.8, 19.1, 40.9, 2.4, 4.1, -1.2], "PBEsol": [16.4, 16.7, 39.4, 1.6, 3.5, -0.6]}, "relaxation_volume_Å3": {"r²SCAN": 18.3, "HSE06": 18.0, "PBEsol": 17.8}, "relaxation_volume_with_the_Fermi_level_at_the_conduction_band_Å3": {"r²SCAN": 34.1, "HSE06": 34.0, "PBEsol": 33.2}}, "hop": {"largest_moves_between_its_ends": "Be by (0.1, -1.4, 0.1) Å, V by (-1.2, -0.5, 0.3) Å and Be by (0.0, 0.0, -0.8) Å", "barrier_eV": {"r²SCAN": 1.76, "HSE06": 1.66, "PBEsol": 1.55}, "migration_dipole_eV": {"r²SCAN": [-2.4, -0.4, 2.3, 2.3, 4.3, -0.9], "HSE06": [-2.4, -0.1, 1.5, 2.4, 4.1, -1.2], "PBEsol": [-1.7, -1.4, 2.5, 1.6, 3.5, -0.6]}, "migration_volume_Å3": {"r²SCAN": -0.1, "HSE06": -0.2, "PBEsol": -0.2}, "slopes_of_the_barrier": {"meV_per_%_of_biaxial_strain": {"(0 0 1)": {"r²SCAN": 36, "HSE06": 31, "PBEsol": 41}}, "meV_per_%_of_strain_under_uniaxial_stress": {"[1 0 0]": {"r²SCAN": 26, "HSE06": 26, "PBEsol": 17}, "[1 1 0]": {"r²SCAN": 17, "HSE06": 17, "PBEsol": 21}, "[0 1 0]": {"r²SCAN": -2, "HSE06": -9, "PBEsol": 7}}}, "classical_rates_with_an_assumed_prefactor_of_1e13_per_s": {"at_400_°C": {"log10_of_hops_per_s": {"r²SCAN": -0.2, "HSE06": 0.6, "PBEsol": 1.4}, "factor_at_1_GPa_of_pressure": {"r²SCAN": 1.0, "HSE06": 1.0, "PBEsol": 1.0}, "range_of_the_methods_in_decades": 1.6}}}, "agreement_of_the_methods": "Each of the defect's volumes and slopes has 3 methods. Of the 8 that aren't close to zero, they differ on the sign of 1 (the uniaxial slope for the barrier on [0 1 0]), and their range is a median 11% of the largest size.", "series_in_r²SCAN": {"hydrostatic_pressure": {"volume_change_%": [-1.5, 0.0, 1.5], "pressure_GPa": [3.47, 0.0, -3.27], "lowest_form": {"mean_distance_from_V_to_its_6_nearest_O_Å": [2.0, 2.009, 2.017]}, "saddle": {"mean_distance_from_V_to_its_3_nearest_O_Å": [1.899, 1.905, 1.911]}, "barrier_eV": [1.76, 1.764, 1.765]}, "biaxial_strain_on_(0 0 1)": {"strain_%": [-2.0, -1.0, 0.0, 1.0, 2.0], "stress_GPa": [-12.19, -5.82, 0.0, 5.32, 10.16], "volume_change_per_unit_strain": 1.65, "lowest_form": {"mean_distance_from_V_to_its_6_nearest_O_Å": [1.998, 2.003, 2.009, 2.015, 2.021]}, "saddle": {"mean_distance_from_V_to_its_3_nearest_O_Å": [1.898, 1.901, 1.905, 1.91, 1.915]}, "barrier_eV": [1.681, 1.725, 1.764, 1.797, 1.822]}, "uniaxial_stress_along_[1 0 0]_unless_another_is_named": {"strain_%": [-1.0, 0.0, 1.0], "stress_GPa": [-4.33, 0.0, 4.08], "volume_change_per_unit_strain": 0.62, "lowest_form": {"direction": ["[1 0 0]", null, "[1 1 0]"], "mean_distance_from_V_to_its_6_nearest_O_Å": [2.006, 2.009, 2.011]}, "saddle": {"direction": ["[1 0 0]", null, "[0 1 0]"], "mean_distance_from_V_to_its_3_nearest_O_Å": [1.906, 1.905, 1.91]}, "barrier_eV": [1.757, 1.764, 1.771]}}, "run_times": ["r²SCAN relaxation and search for lower states of the perfect supercell, in the DFT code (224 atoms): 176 s on 8 vCPUs (AMD EPYC).", "r²SCAN relaxation and search for lower states, in the DFT code (225 atoms): 254 s on 8 vCPUs (AMD EPYC 9755).", "r²SCAN relaxations and searches for lower states under strain of the perfect supercell, in the DFT code, 5 runs (224 atoms): 192 to 613 s each on 8 vCPUs (AMD EPYC).", "r²SCAN relaxations and searches for lower states under strain, in the DFT code (225 atoms): 1,890 s on 8 vCPUs (AMD EPYC 9755).", "r²SCAN saddle search and search for lower states, in the DFT code (225 atoms): 3,739 s on 8 vCPUs (AMD EPYC 9755).", "r²SCAN saddle searches and searches for lower states under strain, in the DFT code (225 atoms): 9,510 s on 8 vCPUs (AMD EPYC 9755).", "HSE06 relaxation and search for lower states of the perfect supercell, in the DFT code (224 atoms): 24 s on one H200.", "HSE06 relaxation and search for lower states, in the DFT code (225 atoms): 24 s on one H100.", "HSE06 saddle search and search for lower states, in the DFT code (225 atoms): 71 s on one H100.", "PBEsol relaxation and search for lower states of the perfect supercell, in the DFT code (224 atoms): 72 s on 8 vCPUs (AMD EPYC).", "PBEsol relaxation and search for lower states, in the DFT code (225 atoms): 145 s on 8 vCPUs (AMD EPYC 9755).", "PBEsol saddle search and search for lower states, in the DFT code (225 atoms): 1,426 s on 8 vCPUs (AMD EPYC 9755)."]}